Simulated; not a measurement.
{"formula": "Ti8C5", "space_group": "R-3m", "property": "surface energy and work function", "of": {"face": "(0 1 -1 2)", "terminations": ["Ti4C3, with Ti4C2 at 2.16 Å beneath it as cut", "Ti4C2, with Ti4C3 at 2.16 Å beneath it as cut"]}, "method": {"name": "r²SCAN on a slab", "program": "dft", "known_error": "In our r²SCAN tests, work functions were 0.2 eV too low on average and up to 0.7 (37 faces of 16 crystals), and five elements' mean surface energies within 21% of measurement; compounds' are untested."}, "notes": ["The surface stress is rough: in our test on one face of a metal, it went from 0.8 to 1.9 N/m with the mesh and the thickness.", "The cut breaks 43.0 Ti–Ti (2.89 to 3.19 Å) and 13.4 Ti–C (2.10 to 2.16 Å) bonds per nm², for the two new faces together.", "The slab's two sides differ, so its energy and stress are their means, and any pair of numbers is in the order of the terminations.", "The slab is bare and stoichiometric. A learned potential (PET-OMat) chose its cut and starting positions, from which r²SCAN relaxed it, with its middle held. A reconstruction may have been missed, and no other thickness was tried."], "caution": "The crystal's structure or ground state is in some doubt; see the notes after the results.", "structure": {"cell": {"a": 6.121, "c": 14.852}, "sites": [["Ti", "6c", 0, 0, 0.2442], ["Ti", "18h", 0.162, 0.838, 0.0877], ["C", "3a", 0, 0, 0], ["C", "3b", 0, 0, 0.5], ["C", "9d", 0.5, 0, 0.5]], "relaxed_in": "r²SCAN", "starting_structure": "a calculated one from the Materials Project", "slab": {"atoms": 39, "thickness_A": 12.9, "surface_cell": {"a": 6.08, "b": 6.12, "gamma": 90.0}}}, "values": {"mean_surface_energy_J_per_m2": 2.08, "work_function_eV": [3.96, 3.62], "mean_tensile_surface_stress_averaged_over_directions_N_per_m": 2.2, "outer_atoms_move_out_from_slab_middle_A": [{"Ti": -0.08, "C": 0.04}, {"Ti": -0.11, "C": 0.05}]}, "ground_state": {"method": "r²SCAN", "program": "dft", "energy_above_hull_meV_per_atom": 21, "magnetic_order": "none"}, "notes_on_the_results": {"notes": ["The remaining notes are on the crystal's structure and ground state.", "Learned potentials relaxed some other structures of this formula and put them higher, and DFT didn't calculate them, so one may still be lower."]}, "run_times": {"this_property": ["The learned potential PET-OMat, first guess at the structure, which DFT may not use (13 atoms): 8 s on 4 vCPUs (Intel Xeon).", "The learned potential PET-OMat, screening and relaxations of candidate slabs, 3 runs (at most 112 atoms): from 44 s (1 face) to 4.5 min (12 faces) on 16 vCPUs (AMD EPYC), summing to 6.8 min.", "r²SCAN relaxation in a fixed cell, 5 runs (cell with vacuum): from 84 s (39 atoms, 36 k-points, 4 steps) to 32 min (78 atoms, 24 k-points, 6 steps) on 16 vCPUs, summing to 68 min.", "r²SCAN single point, 10 runs: from 19 s (13 atoms, 1,053 k-points) to 3.7 min (78 atoms, 54 k-points, cell with vacuum) on 16 vCPUs, summing to 15 min.", "Together these used 24 vCPU-hours.", "These runs were for 5 cuts of its faces together."]}}